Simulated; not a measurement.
{"material": "amorphous In₄₆Zn₃₆Sn₁₈ oxide", "family": "amorphous oxide semiconductors", "design": {"base": "In", "second": "Sn", "second_percent": 18, "third": "Zn", "third_percent": 36, "fourth": null, "fourth_percent": 0}, "nominal_atomic_percent": {"In": 19.09, "O": 58.51, "Sn": 7.47, "Zn": 14.94}, "method": "One cell of this glass, which learned potentials quenched from the melt and DFT then relaxed. One cell's values scatter about the glass's. Springs kept the hot anions from pairing. So fast a quench leaves more disorder than a real glass has, and the composition may really crystallise or unmix. VASP then calculated the cells in r²SCAN+rVV10 at one k-point, without spin. A cell counts as relaxed if no force is over 0.15 eV/Å. A learned potential proposes how the ions follow a strain or a field, and directions in which it slides are pinned. That can leave one cell's modulus a fifth too high. The moduli are Voigt's averages, an upper bound. Neighbours are counted within 1.32 times the cation's usual distance to its three nearest anions, and their means are over the cations. The mean bond length averages each kind of bond's median. The formation energy is from the elements' crystals and molecules, whose runs had their own cutoff and k-meshes, with no correction. The electrons' responses are plain r²SCAN's. ε∞ is from our DFT code, by perturbation theory on a 3×3×3 mesh, with the cells as VASP had relaxed them. The ions' part of κ is VASP's, with Born charges from a finite field at one k-point. The spectrum is VASP's, of independent electrons on a 3×3×3 mesh, with the empty bands raised by HSE06's shift. Tauc's line is fitted where α is 30,000 to 200,000 per cm, and no gap is given where it ends well below the cells' lowest transitions. The index is at 633 nm, from our DFT code's ε∞, with that spectrum's dispersion.", "check_against_measurements": {"summary": "Against measurements on dense films and bulk glasses of oxides and oxynitrides, this method's mean error, and its root-mean-square error in a change, were: density 1% low and 5% (45 cases); Young's modulus 18% low and 21% (29 cases); index 1% high and 3% (34 cases); dielectric constant κ 3% low and 37% (76 cases); Tauc gap 13% low and 23% (31 cases, and 1 with no value). Over amorphous materials of all sorts, they were 1% high and 2% for 50 bond lengths, and 1% high and 13% for 53 coordination numbers. No formation energy or thermal conductivity was compared. Those cases had ε∞ from VASP's finite field at one k-point, so the index and κ with our DFT code's ε∞ haven't been compared with measurements.", "properties": {"density": {"bar": "met", "least_change_taken_as_resolved": "12%"}, "Young's modulus": {"bar": "missed, with an error in a change of 21% (23% among films), against a bar of 11% and 64% for predicting no change", "least_change_taken_as_resolved": "26%"}, "refractive index": {"bar": "missed, with an error in a change of 4.1% among films, against a bar of 3.5% and 19% for predicting no change", "least_change_taken_as_resolved": "7%"}, "dielectric constant κ": {"bar": "missed, with an error in a change of 37% (45% among films), against a bar of 15% and 90% for predicting no change", "least_change_taken_as_resolved": "57%"}, "mean bond length": {"bar": "missed, with an error in a change of 2.7% among films, against a bar of 2% and 22% for predicting no change", "least_change_taken_as_resolved": "4%"}, "mean coordination number": {"bar": "missed, with an error in a change of 13% (15% among films), against a bar of 10% and 69% for predicting no change", "least_change_taken_as_resolved": "17%"}}}, "atoms_in_the_cell": {"In": 18, "O": 58, "Sn": 8, "Zn": 15}, "density_g_per_cm3": 6.603, "youngs_modulus_gpa": 103.94, "mean_coordination": 5.244, "mean_bond_length_angstrom": 2.097, "formation_energy_ev_per_atom": -1.698, "static_dielectric_constant": 16.286, "refractive_index": 2.228, "bulk_modulus_gpa": 114.23, "shear_modulus_gpa": 38.543, "electronic_dielectric_constant": 4.581, "hse06_gap_between_levels_at_gamma_ev": 2.134, "failures": [], "structure_from_the_learned_potential": {"cubic_cell_side_angstrom": 10.763, "positions_angstrom": {"In": [[10.146, 7.702, 5.776], [9.929, 10.464, 4.482], [1.237, 2.973, 6.565], [8.915, 2.388, 5.764], [6.144, 0.506, 4.803], [9.607, 4.936, 7.782], [10.104, 2.101, 1.646], [1.969, 5.872, 8.109], [2.641, 9.737, 9.148], [7.879, 8.711, 8.099], [8.19, 3.018, 10.071], [0.487, 7.683, 2.664], [4.77, 7.235, 8.408], [1.454, 10.402, 1.471], [4.217, 1.604, 0.707], [7.947, 7.235, 2.945], [10.04, 4.96, 3.98], [4.255, 8.767, 3.452]], "O": [[5.355, 10.603, 0.495], [5.417, 5.46, 7.409], [0.628, 6.52, 4.506], [6.688, 5.334, 2.348], [0.964, 3.64, 0.631], [8.056, 6.414, 7.567], [10.211, 1.855, 10.256], [0.885, 3.965, 8.454], [8.205, 0.894, 4.4], [3.571, 7.485, 4.897], [9.047, 7.872, 9.782], [1.714, 6.09, 1.963], [6.237, 7.54, 4.176], [10.332, 4.085, 5.981], [3.607, 8.316, 10.354], [9.715, 6.153, 2.14], [3.682, 5.64, 9.351], [8.643, 0.366, 1.41], [0.644, 3.452, 3.298], [4.379, 10.622, 8.427], [10.758, 9.007, 0.935], [9.195, 9.359, 6.644], [0.368, 0.716, 2.927], [6.301, 2.195, 9.44], [6.654, 0.301, 6.783], [1.218, 6.499, 10.136], [2.91, 7.955, 7.693], [9.182, 4.929, 9.866], [3.524, 2.81, 9.813], [8.427, 3.238, 1.439], [3.747, 4.799, 1.019], [8.314, 3.086, 7.674], [5.689, 2.485, 4.353], [8.576, 6.384, 4.933], [6.146, 8.124, 6.936], [6.33, 7.76, 9.646], [4.813, 2.76, 7.146], [0.63, 9.639, 8.854], [5.831, 4.961, 4.882], [1.776, 1.388, 7.958], [2.241, 9.002, 2.693], [8.449, 3.632, 4.181], [4.531, 7.327, 1.826], [6.449, 4.719, 9.947], [3.458, 4.683, 3.761], [2.292, 0.618, 10.66], [2.851, 2.085, 2.228], [3.945, 10.367, 5.583], [2.695, 4.728, 6.403], [7.869, 10.314, 9.468], [9.593, 8.594, 3.675], [0.816, 9.391, 5.604], [5.775, 2.736, 1.502], [10.652, 1.239, 5.917], [5.498, 10.364, 3.134], [2.819, 2.223, 5.356], [0.115, 6.676, 7.521], [7.412, 8.633, 1.416]], "Sn": [[4.912, 3.989, 8.835], [6.742, 6.397, 5.946], [3.005, 6.618, 0.482], [4.325, 3.708, 5.374], [2.271, 4.057, 2.177], [1.389, 2.409, 9.735], [8.894, 9.481, 0.271], [6.965, 3.4, 2.954]], "Zn": [[0.155, 10.484, 7.218], [10.589, 5.382, 0.432], [6.844, 10.69, 1.846], [5.624, 4.653, 0.879], [7.667, 6.277, 9.648], [5.52, 8.527, 0.502], [2.603, 8.834, 5.899], [3.52, 1.082, 6.994], [5.056, 6.053, 3.331], [6.05, 0.223, 9.491], [6.686, 2.019, 7.534], [5.183, 9.722, 6.879], [1.779, 1.71, 3.847], [2.41, 5.996, 4.882], [0.124, 7.845, 9.225]]}}, "structure_relaxed_by_dft": {"cubic_cell_side_angstrom": 10.739, "positions_angstrom": {"In": [[10.115, 7.678, 5.768], [9.894, 10.434, 4.459], [1.234, 2.967, 6.542], [8.898, 2.383, 5.744], [6.126, 0.509, 4.78], [9.582, 4.928, 7.764], [10.094, 2.087, 1.651], [1.962, 5.851, 8.105], [2.615, 9.728, 9.128], [7.857, 8.717, 8.077], [8.173, 3.009, 10.055], [0.489, 7.664, 2.654], [4.755, 7.225, 8.387], [1.5, 10.367, 1.481], [4.21, 1.614, 0.695], [7.924, 7.225, 2.926], [10.018, 4.947, 3.961], [4.269, 8.737, 3.475]], "O": [[5.334, 10.586, 0.483], [5.403, 5.446, 7.389], [0.624, 6.506, 4.499], [6.692, 5.333, 2.355], [0.973, 3.618, 0.633], [8.043, 6.413, 7.547], [10.179, 1.849, 10.225], [0.874, 3.953, 8.432], [8.18, 0.898, 4.371], [3.582, 7.442, 4.913], [9.016, 7.866, 9.756], [1.717, 6.064, 1.981], [6.226, 7.549, 4.172], [10.311, 4.081, 5.964], [3.545, 8.333, 10.382], [9.691, 6.138, 2.124], [3.678, 5.639, 9.34], [8.644, 0.378, 1.416], [0.641, 3.424, 3.3], [4.358, 10.589, 8.395], [0.022, 8.988, 0.928], [9.156, 9.35, 6.604], [0.374, 0.687, 2.919], [6.279, 2.206, 9.423], [6.637, 0.275, 6.759], [1.211, 6.47, 10.124], [2.891, 7.946, 7.694], [9.159, 4.912, 9.839], [3.505, 2.806, 9.768], [8.423, 3.233, 1.436], [3.732, 4.768, 1.009], [8.287, 3.076, 7.644], [5.674, 2.482, 4.338], [8.556, 6.362, 4.918], [6.133, 8.108, 6.92], [6.297, 7.771, 9.625], [4.805, 2.749, 7.134], [0.6, 9.631, 8.837], [5.828, 4.945, 4.879], [1.761, 1.371, 7.932], [2.26, 8.959, 2.708], [8.439, 3.621, 4.169], [4.53, 7.294, 1.828], [6.434, 4.732, 9.927], [3.448, 4.662, 3.761], [2.285, 0.626, 10.63], [2.85, 2.055, 2.233], [3.926, 10.333, 5.53], [2.701, 4.709, 6.408], [7.867, 10.326, 9.437], [9.562, 8.569, 3.651], [0.803, 9.363, 5.574], [5.765, 2.743, 1.489], [10.637, 1.24, 5.877], [5.485, 10.343, 3.112], [2.819, 2.213, 5.347], [0.121, 6.661, 7.506], [7.409, 8.627, 1.4]], "Sn": [[4.908, 3.984, 8.82], [6.729, 6.39, 5.93], [2.996, 6.597, 0.494], [4.323, 3.698, 5.37], [2.27, 4.03, 2.183], [1.378, 2.399, 9.707], [8.896, 9.48, 0.265], [6.959, 3.389, 2.941]], "Zn": [[0.149, 10.467, 7.188], [10.552, 5.36, 0.435], [6.836, 10.673, 1.826], [5.618, 4.686, 0.884], [7.652, 6.283, 9.644], [5.493, 8.519, 0.515], [2.577, 8.798, 5.886], [3.511, 1.078, 6.968], [5.037, 6.029, 3.338], [6.029, 0.218, 9.457], [6.671, 1.989, 7.521], [5.144, 9.682, 6.842], [1.771, 1.671, 3.858], [2.395, 5.972, 4.881], [0.123, 7.825, 9.215]]}}, "run_times": ["melt and quench on the learned potential PET-MAD-S 1.6, 2 runs (99 atoms): 2,624 to 4,159 s each on 16 vCPUs (AMD EPYC).", "r²SCAN response to a field in our DFT code, 4 runs (99 to 101 atoms): 28 to 35 s each on one H100."]}